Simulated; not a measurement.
{"film": "amorphous Ga–Zn oxide (Ga:Zn = 1:1)", "defect": "one added H", "method": "Plane-wave PAW DFT in VASP 6.6.1, with the potentials In_d, Ga_d_GW, Zn, O and H, at 450 eV, in a periodic amorphous cell of about 72 metal atoms, made self-consistent at the one k-point (¼, ¼, ¼). Each run begins with a rough one in PBEsol, which in a charged cell gives a BRMIX warning, as it starts from neutral atoms. Every run is a single point at a structure that r²SCAN relaxed in our DFT code, in a cell that a learned potential had quenched. A defect's structure is a minimum from a search about one site. It needn't be the lowest there, nor its charge the stable one. The cell has one defect for about 100 O, and a uniform background cancels any charge. Its O are matched to the perfect film's by the least movement, which also names any vacant site, and a distance from the defect is from the nearest of that site and its H. r²SCAN and LAK are meta-GGAs, and HSE06 is a screened hybrid. A hyperfine coupling, as ESR or ENDOR sees it, is between the cell's one unpaired electron and a nucleus, with the atoms at rest, scalar relativity and no spin–orbit coupling. It has an isotropic (Fermi contact) part and a dipolar one, and its principal values include both. The core's polarisation is included for O, and left out for the metals. The nuclear g-factors are 5.586 for ¹H, −0.758 for ¹⁷O, 1.231 for ¹¹⁵In, 1.344 for ⁶⁹Ga and 0.350 for ⁶⁷Zn, from PySCF's table. An atom's spin is that within its own sphere, so the atoms' spins add up to less than one, and H's small sphere holds only about 37% of a neutral H atom's. The spread is the share of the atoms over which the spin lies, by the participation ratio of their spins' sizes. The pattern's standard deviation is that in field of all the ESR lines together, resolved splittings included, from the couplings of all the cell's In, Ga and H, taken as those isotopes, over all directions, at a g of 2 and in a much greater field. It isn't one line's width, and where one nucleus gives most of it, ESR may see separate lines. In, Ga and Zn count as bonded to O within 2.65, 2.35 and 2.5 Å, and to H within 2.45, 2.2 and 2.25, and H to O within 1.3.", "film's_making": "The film is modelled by 8 cubic, periodic and stoichiometric cells of 162 atoms, with no surface and no hydrogen of their own. A learned potential cooled each from a melt, at 10 K/ps from 1,900 to 700 K, at no pressure. r²SCAN relaxed the cells to zero pressure, though a cube keeps a shear stress of about 1 GPa, and aged them: it put a vacancy (neutral, and +2) or a proton at each O, or a hydride beside each metal atom, relaxed, undid that and relaxed again, and kept any form that was over 0.04 eV lower with no O–O or metal–metal bond. A wider search can still find lower ones. A sputtered or ALD film isn't made so, and its structure may differ.", "known_errors": "Such a form is almost never the stable one, and many sites have none. Of about 2,100, 99% lay over the mean of the two neighbouring charges in HSE06, and a neutral H atom by 1.7 to 3.2 eV. In eight small radicals in r²SCAN, each element's largest principal values were on average within 3% of those of PySCF with all electrons. In another, whose spin lies in a p orbital of O, r²SCAN's isotropic part there was 50% too large, and HSE06's 4%. At a Zn with spin in its d shell, the core's term that is left out can exceed the isotropic coupling. In six defects' cells in r²SCAN, four k-points moved the largest isotropic coupling by at most 3%, though in three the gap closed, so a larger cell, which wasn't tried, might not hold the electron so. LAK's and HSE06's values are at r²SCAN's structure, and would differ at their own. No second code has repeated a film.", "lab_check": "Against the largest principal values at ten nuclei, of interstitial Zn in ZnSe, H in CaF₂, muonium in MgO and the radicals ZnH, GaO and InO, HSE06's median miss was 5%, with eight within 30%, which passes our bars of 15% and three quarters. r²SCAN's was 5%, and LAK's 6%. But the only Ga and In among them, in GaO and InO, were 46 and 68% too small in HSE06, 30 and 44% in r²SCAN, and 10 and 12% in LAK. We found no measured coupling of a vacancy, or in a film.", "series": "Hyperfine couplings: added H atoms in amorphous Ga–Zn oxide (Ga:Zn = 1:1)", "cell": {"name": "cell 6, site 87", "atoms_with_no_defect": "Ga36 Zn36 O90", "side_Å": 12.66, "film's_density_g/cm³": 5.17}, "charge": "0", "hydrogen_is": "H on metal", "about_this_form": ["This form is a minimum in r²SCAN, but not in HSE06. Relaxing it in HSE06 in our DFT code led to another structure, with a move of 1.4 Å and a formation energy about 2.4 eV lower, whose highest electron lies in the conduction band. All values here, HSE06's included, are at r²SCAN's structure."], "electrons": "one fewer than O²⁻, OH⁻, H⁻ and H₂ need, as with a neutral H atom or a hole on O", "spin's_spread": {"r²SCAN": 0.048, "LAK": 0.048, "HSE06": 0.037}, "atom_with_the_most_spin_in_its_sphere": {"r²SCAN": "O 77", "LAK": "O 77", "HSE06": "H 162"}, "nuclei,_which_are_any_H_and_the_atoms_with_the_most_spin_or_contact_density": [{"nucleus": "¹H of atom 162", "neighbours_(and_how_many_O_each_metal_has)": "Zn at 1.67 Å (3 O), Zn at 1.90 Å (4 O); nearest O at 2.24 and 2.54 Å", "spin_in_s,_p_and_d": {"r²SCAN": "0.179 0.001 0.000", "LAK": "0.179 0.001 0.000", "HSE06": "0.213 0.000 0.000"}, "isotropic_coupling_MHz": {"HSE06": 809}, "principal_values_MHz": {"HSE06": [806, 807, 815]}}, {"nucleus": "¹⁷O of atom 77", "neighbours_(and_how_many_O_each_metal_has)": "Ga at 1.85 Å (4 O), Zn at 1.98 Å (4 O), Zn at 2.05 Å (5 O); H at 2.24 Å", "from_the_defect_Å": 2.24, "in_the_perfect_film": "Ga at 1.82 Å (4 O), Zn at 1.92 Å (4 O), Zn at 1.93 Å (4 O)", "moved_from_there_Å": 1.13, "spin_in_s,_p_and_d": {"r²SCAN": "0.007 0.179 0.000", "LAK": "0.008 0.187 0.000", "HSE06": "0.008 0.200 0.000"}, "isotropic_coupling_MHz": {"HSE06": -55}, "principal_values_MHz": {"HSE06": [-17, -18, -131]}}, {"nucleus": "⁶⁷Zn of atom 49", "neighbours": "O at 1.92, 1.93 and 2.00 Å; H at 1.67 Å; nearest metal Zn at 2.69 Å", "from_the_defect_Å": 1.67, "in_the_perfect_film": "O at 1.92, 1.96, 2.00 and 2.09 Å; nearest metal Zn at 2.78 Å", "moved_from_there_Å": 0.24, "spin_in_s,_p_and_d": {"r²SCAN": "0.008 0.030 0.054", "LAK": "0.008 0.029 0.056", "HSE06": "0.010 0.036 0.048"}, "isotropic_coupling_MHz": {"HSE06": 36.8}, "principal_values_MHz": {"HSE06": [21.5, 29.2, 59.8]}}, {"nucleus": "¹⁷O of atom 146", "neighbours_(and_how_many_O_each_metal_has)": "Ga at 1.85 Å (4 O), Zn at 1.93 Å (3 O), Zn at 2.07 Å (4 O), Zn at 2.14 Å (4 O)", "from_the_defect_Å": 2.88, "in_the_perfect_film": "Ga at 1.86 Å (4 O), Zn at 1.96 Å (4 O), Zn at 2.07 Å (4 O), Zn at 2.08 Å (4 O)", "moved_from_there_Å": 0.09, "spin_in_s,_p_and_d": {"r²SCAN": "0.002 0.050 0.000", "LAK": "0.002 0.051 0.000", "HSE06": "0.002 0.046 0.000"}, "isotropic_coupling_MHz": {"HSE06": -12.4}, "principal_values_MHz": {"HSE06": [-3.2, -3.4, -30.5]}}, {"nucleus": "⁶⁷Zn of atom 62", "neighbours": "O at 1.94, 1.95, 1.98 and 2.11 Å; H at 1.90 Å; nearest metal Zn at 2.69 Å", "from_the_defect_Å": 1.9, "in_the_perfect_film": "O at 1.92, 1.93, 1.94 and 2.07 Å; nearest metal Zn at 2.78 Å", "moved_from_there_Å": 0.18, "spin_in_s,_p_and_d": {"r²SCAN": "-0.010 -0.009 0.060", "LAK": "-0.010 -0.011 0.063", "HSE06": "-0.011 -0.010 0.049"}, "isotropic_coupling_MHz": {"HSE06": -47.4}, "principal_values_MHz": {"HSE06": [-39.6, -45.1, -57.5]}}, {"nucleus": "⁶⁹Ga of atom 20", "neighbours": "O at 1.85, 1.85, 1.86 and 1.88 Å; nearest metal Zn at 3.01 Å", "from_the_defect_Å": 3.12, "in_the_perfect_film": "O at 1.82, 1.84, 1.86 and 1.89 Å; nearest metal Ga at 3.05 Å", "moved_from_there_Å": 0.41, "spin_in_s,_p_and_d": {"r²SCAN": "-0.002 -0.003 0.001", "LAK": "-0.003 -0.004 0.001", "HSE06": "-0.003 -0.003 0.001"}, "isotropic_coupling_MHz": {"HSE06": -46.0}, "principal_values_MHz": {"HSE06": [-44.6, -46.6, -46.8]}}, {"nucleus": "⁶⁹Ga of atom 1", "neighbours": "O at 1.82, 1.84, 1.85 and 1.89 Å; nearest metal Ga at 3.10 Å", "from_the_defect_Å": 4.08, "in_the_perfect_film": "O at 1.83, 1.83, 1.84 and 1.89 Å; nearest metal Ga at 3.11 Å", "moved_from_there_Å": 0.07, "spin_in_s,_p_and_d": {"r²SCAN": "-0.001 0.000 0.001", "LAK": "-0.001 0.000 0.001", "HSE06": "-0.001 0.000 0.001"}, "isotropic_coupling_MHz": {"HSE06": -13.8}, "principal_values_MHz": {"HSE06": [-12.3, -14.2, -14.8]}}], "ESR_pattern's_standard_deviation_mT": {"whole": {"r²SCAN": 12.5, "LAK": 12.5, "HSE06": 14.6}, "without_the_nucleus_that_adds_most": {"r²SCAN": 2.0, "LAK": 2.4, "HSE06": 2.0}}, "run_times": ["r²SCAN single point with spin, and hyperfine couplings, in VASP (163 atoms): 1,911 s on 16 vCPUs (AMD EPYC).", "LAK single point with spin, and hyperfine couplings, in VASP (163 atoms): 1,568 s on 16 vCPUs (Intel Xeon).", "HSE06 single point with spin, and hyperfine couplings, in VASP (163 atoms): 3,386 s on 32 vCPUs (AMD EPYC)."]}